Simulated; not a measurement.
{"property": "core-level binding energies and their shifts (XPS)", "surface": "Ru(0001), with a full layer of H in fcc hollows", "species": "SiF2 (silicon difluoride), adsorbed whole. Its Si is bonded to 1 H and 3 Ru of the surface. Within the slab 2 Ru–H bonds opened.", "structure_from": "r²SCAN+rVV10 in our DFT code relaxed it, after a search with a learned potential. It's the lowest structure found in which the adsorbate stays whole, and its reactions, which may lead lower, weren't searched for. In that functional it lies at -2.38 eV from the clean slab and the free adsorbate.", "series": ["Core levels after adsorption of SiF2 on Ru(0001), changing how the surface is ended"], "slab": "The slab was cut from the bulk crystal, with 4 atomic layers. The lowest 2 are held at the bulk's places. Here its cell has 64 Ru, 16 H, Si and 2 F in all, on 1.01 nm², which makes 0.99 of the added species per nm².", "definition": "A binding energy is the energy that takes one electron out of that atom's core shell, with the other electrons relaxed and the nuclei held, as in the main line of an X-ray photoelectron spectrum (XPS). It counts from the Fermi level. For a shift from a gas, the clean face's work function is added. A shift is this line less the other, so that a positive one is a higher binding energy. Its initial-state part is the change in the depth of the shell's Kohn–Sham level without a hole, and its final-state part is the rest, which is negative where the hole is better screened. Satellites, multiplets and vibrations are left out.", "method": "Plane-wave PAW DFT in VASP 6.6.1, in r²SCAN, RPBE and PBEsol, all on that one structure, with a cutoff of 450 eV, real-space projectors, Gaussian smearing of 0.15 eV, a shifted 3×3 mesh, and the Coulomb kernel cut off across the vacuum. The PAW files are Ru, H, Si_GW and F. Each energy is the difference of two self-consistent total energies, with and without the hole (ΔSCF). The hole is spherical and has no spin, and the rest of the core is frozen. The runs have no spin. The electron goes to the Fermi level. Our own classical correction, for a charge and its mirror image with the calculated dipole, takes out the repulsion of the hole's periodic images. Charges are Bader's, from critic2, and count the hole's own. They're only a rough guide to a shift, since a hole makes its atom's basin swell, and the border between two atoms of one element moves easily. So a species' gain of Bader electrons overstates what the hole draws from the slab, most of all where its atom is bonded to the surface. A bond here is a distance within about 0.4 Å of the sum of two covalent radii.", "scale": "The calculation gives only differences, so each functional is made to match one measured line of each element, which no shift depends on: Si 2p3/2 at 107.1 eV in SiH4 gas (our estimate from the 107.3 eV that Ozaki et al., 2016 give for Si 2p, which we take for the doublet's centre); F 1s at 694.31 eV in HF gas (as given by Beach, 1985); Ru 3d5/2 at 280 eV from the Fermi level in ruthenium (as given by the X-Ray Data Booklet).", "known_errors": "Our lab check was on faces of metals, clean and with atoms or small molecules. r²SCAN missed 19 measured shifts of the substrate's own top atoms by 0.07 eV on average, or 20% of their mean size (RPBE by 0.06 eV and PBEsol by 0.06 eV), and by 0.1 at most, and had the right sign in 15 of the 15 of 0.2 eV or more. It missed 34 binding energies by 0.20 eV on average, or 0.05% (RPBE by 0.26 eV and PBEsol by 0.27 eV), and by 0.7 at most. In a change of those from one species or surface to another it missed by 0.29 eV, or 23% of the changes' mean size. That met our own marks. It had no case like this one, with such a species on this sort of substrate, so these values' errors may be larger. On the molecules by which we chose the PAW files, r²SCAN's shifts differed on average from those of all-electron PySCF, whose whole core relaxes, by 0.18 eV for Si (7%; 6 molecules; 0.11 eV in the final-state part alone), 0.03 eV for F (3%; 8 molecules; 0.01 eV in the final-state part alone) and 0.34 eV for Ru (5%; 3 molecules; 0.07 eV in the final-state part alone). In tests on Al, Cu or Ru, a line moved by 0.02 eV on average and 0.07 at most with the holes twice as far apart, at the same coverage (6 holes, in PBEsol); by 0.01 eV on average and 0.02 at most with a finer k-mesh (6 holes, in PBEsol); by 0.04 eV on average and 0.14 at most with a cutoff of 600 eV and exact projectors (6 holes, in r²SCAN). At the top of a tall species the holes' distance moved one by 0.11 eV. No thicker slab of a metal was tested. No shift of a surface species from a free molecule was checked against measurements, and such a one also has the error of the face's vacuum level. The lines are for this coverage, and include the field of the species in the other cells. In three PBEsol tests outside metals, a quarter of the coverage moved a line by 0.14 to 0.37 eV, or 14 to 27% of the species' change to the vacuum level. A line also depends on its structure: bonds 0.02 Å shorter moved one molecule's Hf 4f by 0.22 eV.", "substrate": {"about": "Its own lines are of a hole in a supercell of 96 atoms of the bulk crystal, at the slab's calculated lattice. The scales' crystals have lattices of their own, so even a pure metal's line can differ a little from the one that sets its scale.", "binding_energy_eV": {"Ru 3d5/2": {"r²SCAN": 279.99, "RPBE": 280.0, "PBEsol": 279.99}}, "clean_face's_work_function_eV": {"r²SCAN": 5.0, "RPBE": 4.84, "PBEsol": 5.03}, "work_function_with_the_species_in_r²SCAN_eV": 5.35}, "lines": [{"line": "Si 2p3/2", "atom": "Si1", "which_is": "Si in SiF2, bonded to 2 F and H, and to 3 Ru of the surface", "atoms_like_it_with_itself": 1, "bond_lengths_ang": {"F": [1.59, 1.59], "H": [1.71], "surface Ru": [2.31, 2.46, 2.92]}, "height_over_the_clean_face's_outermost_heavy_atom_ang": 2.1, "binding_energy_eV": {"r²SCAN": 101.19, "RPBE": 101.15, "PBEsol": 101.15}, "shifts": [{"from": "free SiF2's Si bonded to 2 F", "eV": {"r²SCAN": -4.01, "RPBE": -4.05, "PBEsol": -4.01}, "initial-state_part_in_r²SCAN_eV": 0.13, "final-state_part_in_r²SCAN_eV": -4.14}], "in_r²SCAN": {"bader_charge_without_and_with_the_hole_e": [2.33, 1.7], "species'_gain_of_bader_electrons_with_the_hole": 1.22, "correction_for_the_hole's_images_already_included_eV": -0.01}}, {"line": "F 1s", "atom": "F2", "which_is": "F in SiF2, bonded to Si", "atoms_like_it_with_itself": 2, "bond_lengths_ang": {"Si": [1.59]}, "height_over_the_clean_face's_outermost_heavy_atom_ang": 3.2, "binding_energy_eV": {"r²SCAN": 685.55, "RPBE": 685.48, "PBEsol": 685.53}, "shifts": [{"from": "free SiF2's F bonded to Si", "eV": {"r²SCAN": -2.66, "RPBE": -2.73, "PBEsol": -2.65}, "initial-state_part_in_r²SCAN_eV": -0.32, "final-state_part_in_r²SCAN_eV": -2.34}], "in_r²SCAN": {"bader_charge_without_and_with_the_hole_e": [-0.84, -0.05], "species'_gain_of_bader_electrons_with_the_hole": 0.69, "range_of_the_like_atoms'_initial-state_shifts_from_this_one_eV": [0.0, 0.15], "correction_for_the_hole's_images_already_included_eV": -0.11}}, {"line": "Ru 3d5/2", "atom": "Ru3", "which_is": "surface Ru bonded to 3 H and 9 Ru, and to Si of the species", "atoms_like_it_with_itself": 1, "bond_lengths_ang": {"H": [1.67, 1.83, 1.83], "Ru": "2.70 to 2.80", "species Si": [2.46]}, "height_over_the_clean_face's_outermost_heavy_atom_ang": 0.2, "binding_energy_eV": {"r²SCAN": 280.04, "RPBE": 280.03, "PBEsol": 279.98}, "shifts": [{"from": "the substrate's own line", "eV": {"r²SCAN": 0.04, "RPBE": 0.03, "PBEsol": -0.01}, "initial-state_part_in_r²SCAN_eV": -0.07, "final-state_part_in_r²SCAN_eV": 0.11}], "in_r²SCAN": {"bader_charge_without_and_with_the_hole_e": [0.09, -0.21], "correction_for_the_hole's_images_already_included_eV": 0.0}}, {"line": "Ru 3d5/2", "atom": "Ru4", "which_is": "surface Ru bonded to 2 H and 9 Ru, and to Si of the species", "atoms_like_it_with_itself": 2, "bond_lengths_ang": {"H": [1.79, 1.8], "Ru": "2.66 to 2.76", "species Si": [2.31]}, "height_over_the_clean_face's_outermost_heavy_atom_ang": 0.1, "binding_energy_eV": {"r²SCAN": 279.77, "RPBE": 279.78, "PBEsol": 279.73}, "shifts": [{"from": "the substrate's own line", "eV": {"r²SCAN": -0.22, "RPBE": -0.22, "PBEsol": -0.26}, "initial-state_part_in_r²SCAN_eV": -0.31, "final-state_part_in_r²SCAN_eV": 0.09}], "in_r²SCAN": {"bader_charge_without_and_with_the_hole_e": [-0.21, -0.5], "range_of_the_like_atoms'_initial-state_shifts_from_this_one_eV": [0.0, 0.08], "correction_for_the_hole's_images_already_included_eV": 0.0}}], "agreement_of_the_functionals": {"shifts_whose_sign_they_agree_on": 3, "shifts_whose_sign_they_disagree_on": 0, "other_shifts_within_0.1_eV_of_zero_in_one_or_more": 1, "their_mean_span": "0.05 eV, or 3% of the shifts' mean size"}, "clean_face's_top_atoms'_binding_energies_in_r²SCAN_eV": ["Ru bonded to 3 H and 9 Ru, 0.0 Å deep: 279.77", "Ru bonded to 12 Ru, 2.1 Å deep: 280.10"], "structure": {"about": "In Å, with z along the outward normal. The atoms with lines are numbered, and the rest of the species and the slab's nearest atoms follow.", "cell_ang": [[10.788, 0.0, 0.0], [-5.394, 9.343, 0.0], [0.0, 0.0, 20.0]], "atoms": ["Si1 0.00 0.00 0.00", "F2 -1.04 -0.47 1.11", "Ru3 0.54 -1.52 -1.85", "Ru4 -0.81 0.81 -2.00", "H 0.70 -1.55 -0.19", "F 1.12 0.68 0.90", "H 1.94 -2.39 -1.06", "H -0.87 2.30 -1.02", "H -2.18 0.10 -1.07", "H -0.87 -2.39 -1.07", "Ru 0.52 1.57 -4.18", "Ru -0.83 -0.76 -4.17", "Ru 0.52 3.14 -2.08", "Ru 1.88 0.81 -2.09", "Ru -2.19 1.58 -4.19", "Ru 3.23 -1.54 -2.08", "H 1.88 2.38 -1.05", "Ru -2.19 3.15 -2.08", "Ru -3.55 0.80 -2.08", "Ru 1.89 -3.91 -2.08", "Ru -2.22 -1.56 -2.08", "Ru -0.85 -3.90 -2.07", "Ru 1.86 -0.76 -4.17", "Ru 0.52 -3.09 -4.16", "H 3.22 0.01 -1.04", "H 0.52 -4.65 -1.03", "H -3.54 2.35 -1.04"]}, "run_times": ["the ground state of a slab in VASP, in PBEsol and then RPBE and then r²SCAN (83 atoms): 1,351 s on 16 vCPUs (Intel Xeon).", "a core hole of a slab in VASP, in PBEsol and then RPBE and then r²SCAN, 4 runs (83 atoms): 1,028 to 2,101 s each on 16 vCPUs (AMD EPYC, Intel Xeon)."]}